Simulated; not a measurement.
{"material": "amorphous Zr₄₂Hf₂₆Si₁₉La₁₃ oxide", "family": "amorphous high-κ oxides", "design": {"base": "Zr", "second": "La", "second_percent": 13, "third": "Hf", "third_percent": 26, "fourth": "Si", "fourth_percent": 19, "nitrogen": 0}, "nominal_atomic_percent": {"Hf": 8.86, "La": 4.43, "O": 65.93, "Si": 6.47, "Zr": 14.31}, "method": "One cell of this glass, which learned potentials quenched from the melt and DFT then relaxed. One cell's values scatter about the glass's. Springs kept the hot anions from pairing. So fast a quench leaves more disorder than a real glass has, and the composition may really crystallise or unmix. VASP then calculated the cells in r²SCAN+rVV10 at one k-point, without spin. A cell counts as relaxed if no force is over 0.15 eV/Å. A learned potential proposes how the ions follow a strain or a field, and directions in which it slides are pinned. That can leave one cell's modulus a fifth too high. The moduli are Voigt's averages, an upper bound. Neighbours are counted within 1.32 times the cation's usual distance to its three nearest anions, and their means are over the cations. The mean bond length averages each kind of bond's median. The formation energy is from the elements' crystals and molecules, whose runs had their own cutoff and k-meshes, with no correction. The electrons' responses are plain r²SCAN's. The spectrum is of independent electrons on a finer mesh, with the empty bands raised by HSE06's shift. Tauc's line is fitted where α is 30,000 to 200,000 per cm, and no gap is given where it ends well below the cells' lowest transitions. The index is at 633 nm, from ε∞ in a finite field, with that spectrum's dispersion.", "check_against_measurements": {"summary": "Against measurements on dense films and bulk glasses of oxides and oxynitrides, this method's mean error, and its root-mean-square error in a change, were: density 1% low and 5% (45 cases); Young's modulus 18% low and 21% (29 cases); index 1% high and 3% (34 cases); dielectric constant κ 3% low and 37% (76 cases); Tauc gap 13% low and 23% (31 cases, and 1 with no value). Over amorphous materials of all sorts, they were 1% high and 2% for 50 bond lengths, and 1% high and 13% for 53 coordination numbers. No formation energy or thermal conductivity was compared.", "properties": {"density": {"bar": "met", "least_change_taken_as_resolved": "12%"}, "Young's modulus": {"bar": "missed, with an error in a change of 21% (23% among films), against a bar of 11% and 64% for predicting no change", "least_change_taken_as_resolved": "26%"}, "refractive index": {"bar": "missed, with an error in a change of 4.1% among films, against a bar of 3.5% and 19% for predicting no change", "least_change_taken_as_resolved": "7%"}, "dielectric constant κ": {"bar": "missed, with an error in a change of 37% (45% among films), against a bar of 15% and 90% for predicting no change", "least_change_taken_as_resolved": "57%"}, "Tauc gap": {"bar": "missed, with an error in a change of 23%, against a bar of 9% and 39% for predicting no change", "least_change_taken_as_resolved": "26%"}, "mean bond length": {"bar": "missed, with an error in a change of 2.7% among films, against a bar of 2% and 22% for predicting no change", "least_change_taken_as_resolved": "4%"}, "mean coordination number": {"bar": "missed, with an error in a change of 13% (15% among films), against a bar of 10% and 69% for predicting no change", "least_change_taken_as_resolved": "17%"}}}, "known_limit": "In the comparison with measurements, five of nine films with much La or Zr had a calculated κ of 1.6 to 1.8 times the measured one, though two of LaLuO₃ had a third too little. So a rise in κ that comes from adding either may not be real.", "atoms_in_the_cell": {"Hf": 9, "La": 4, "O": 66, "Si": 6, "Zr": 15}, "density_g_per_cm3": 6.021, "youngs_modulus_gpa": 117.827, "mean_coordination": 6.059, "mean_bond_length_angstrom": 2.125, "formation_energy_ev_per_atom": -3.553, "bulk_modulus_gpa": 121.512, "shear_modulus_gpa": 44.018, "failures": [], "structure_from_the_learned_potential": {"cubic_cell_side_angstrom": 10.943, "positions_angstrom": {"Hf": [[8.383, 10.847, 7.614], [3.395, 8.497, 2.696], [2.18, 6.671, 10.511], [0.872, 5.886, 4.134], [6.369, 0.452, 10.023], [10.269, 8.157, 6.827], [5.071, 1.566, 2.868], [8.371, 10.873, 4.505], [10.101, 0.768, 10.429]], "La": [[8.296, 4.287, 9.386], [5.782, 7.179, 10.65], [10.846, 9.448, 2.445], [10.818, 2.596, 3.921]], "O": [[1.042, 1.783, 10.075], [3.65, 7.12, 1.036], [6.983, 0.566, 2.949], [7.173, 3.547, 5.741], [9.368, 3.85, 7.103], [1.942, 8.976, 1.327], [8.794, 0.037, 1.134], [9.184, 8.3, 1.007], [6.097, 7.689, 6.031], [2.18, 9.848, 3.787], [2.895, 0.074, 10.897], [4.236, 8.13, 4.54], [2.397, 6.84, 3.219], [6.49, 10.358, 8.189], [4.842, 3.079, 4.243], [7.837, 5.954, 3.869], [0.247, 6.761, 10.853], [9.827, 6.388, 8.138], [2.066, 5.0, 0.704], [0.985, 2.617, 1.706], [0.964, 9.073, 6.088], [9.087, 5.053, 0.782], [4.395, 0.333, 4.58], [5.778, 4.015, 9.177], [7.22, 2.405, 10.74], [7.104, 7.302, 1.825], [0.092, 6.45, 5.941], [1.632, 2.898, 7.709], [0.94, 4.16, 5.562], [9.148, 1.617, 5.671], [6.936, 0.272, 5.874], [10.448, 0.989, 8.332], [8.982, 8.99, 8.388], [3.388, 7.337, 6.924], [5.257, 1.182, 0.781], [8.362, 0.28, 9.634], [2.026, 0.288, 8.019], [6.398, 3.091, 2.185], [2.006, 1.528, 4.806], [4.016, 6.26, 9.267], [3.507, 3.027, 10.202], [3.136, 0.872, 2.528], [9.718, 2.467, 0.502], [3.895, 3.181, 1.766], [0.34, 10.116, 10.809], [5.378, 8.923, 2.49], [7.845, 6.613, 9.861], [0.451, 8.422, 8.469], [10.518, 7.376, 3.33], [10.727, 4.879, 2.789], [5.257, 5.74, 3.549], [2.568, 8.685, 9.775], [8.575, 3.117, 3.303], [1.768, 5.897, 8.461], [10.68, 4.251, 9.534], [10.011, 0.437, 3.456], [4.136, 9.593, 6.805], [2.515, 4.434, 3.753], [9.2, 9.749, 5.986], [6.339, 9.575, 10.898], [4.189, 2.149, 6.578], [7.711, 1.992, 7.823], [5.323, 5.19, 0.861], [7.922, 9.035, 3.66], [3.663, 4.719, 6.976], [4.981, 1.267, 8.777]], "Si": [[1.075, 1.548, 8.433], [4.576, 8.171, 6.099], [1.956, 9.758, 10.847], [8.325, 2.733, 6.53], [3.273, 6.017, 7.864], [2.843, 0.342, 4.055]], "Zr": [[7.405, 9.443, 1.657], [6.734, 4.182, 3.931], [6.298, 7.502, 3.867], [0.053, 4.241, 0.614], [3.656, 5.246, 2.204], [0.154, 4.848, 7.482], [5.219, 0.399, 6.817], [2.959, 3.322, 5.384], [2.058, 9.291, 7.644], [9.584, 7.632, 9.791], [4.215, 3.121, 8.368], [8.11, 1.988, 1.707], [9.028, 6.465, 2.215], [5.395, 3.33, 0.24], [2.56, 1.909, 0.717]]}}, "structure_relaxed_by_dft": {"cubic_cell_side_angstrom": 10.945, "positions_angstrom": {"Hf": [[8.393, 10.858, 7.616], [3.393, 8.493, 2.7], [2.18, 6.652, 10.512], [0.878, 5.886, 4.139], [6.378, 0.465, 10.023], [10.268, 8.16, 6.838], [5.073, 1.56, 2.867], [8.362, 10.877, 4.514], [10.101, 0.767, 10.433]], "La": [[8.293, 4.315, 9.392], [5.775, 7.184, 10.669], [10.836, 9.459, 2.437], [10.827, 2.599, 3.924]], "O": [[1.037, 1.779, 10.076], [3.638, 7.117, 1.041], [6.98, 0.557, 2.94], [7.171, 3.566, 5.742], [9.361, 3.854, 7.117], [1.942, 8.988, 1.337], [8.806, 0.03, 1.115], [9.202, 8.293, 1.006], [6.107, 7.678, 6.044], [2.163, 9.845, 3.786], [2.895, 0.071, 10.885], [4.255, 8.157, 4.54], [2.409, 6.837, 3.238], [6.491, 10.377, 8.189], [4.844, 3.077, 4.237], [7.843, 5.955, 3.852], [0.248, 6.756, 10.866], [9.824, 6.395, 8.146], [2.078, 4.982, 0.696], [0.989, 2.592, 1.709], [0.962, 9.079, 6.104], [9.081, 5.031, 0.782], [4.392, 0.331, 4.585], [5.798, 4.029, 9.194], [7.223, 2.393, 10.752], [7.119, 7.309, 1.82], [0.116, 6.454, 5.956], [1.622, 2.904, 7.709], [0.925, 4.154, 5.553], [9.134, 1.622, 5.673], [6.929, 0.279, 5.866], [10.443, 0.992, 8.325], [8.995, 9.01, 8.398], [3.384, 7.339, 6.914], [5.236, 1.191, 0.771], [8.367, 0.286, 9.626], [2.029, 0.289, 8.025], [6.406, 3.082, 2.184], [2.006, 1.533, 4.79], [4.013, 6.258, 9.266], [3.517, 3.037, 10.204], [3.146, 0.855, 2.517], [9.72, 2.464, 0.506], [3.9, 3.174, 1.77], [0.339, 10.108, 10.803], [5.385, 8.909, 2.476], [7.849, 6.629, 9.888], [0.446, 8.424, 8.482], [10.53, 7.371, 3.333], [10.741, 4.879, 2.782], [5.255, 5.755, 3.544], [2.562, 8.67, 9.782], [8.575, 3.128, 3.312], [1.756, 5.902, 8.46], [10.693, 4.25, 9.539], [9.98, 0.454, 3.431], [4.148, 9.595, 6.817], [2.51, 4.433, 3.757], [9.209, 9.758, 5.988], [6.355, 9.586, 10.901], [4.188, 2.162, 6.582], [7.694, 1.989, 7.823], [5.332, 5.194, 0.874], [7.939, 9.044, 3.658], [3.654, 4.724, 6.974], [4.988, 1.286, 8.779]], "Si": [[1.07, 1.549, 8.429], [4.586, 8.177, 6.103], [1.956, 9.753, 10.85], [8.315, 2.741, 6.535], [3.263, 6.024, 7.862], [2.838, 0.333, 4.05]], "Zr": [[7.415, 9.44, 1.653], [6.733, 4.185, 3.926], [6.306, 7.505, 3.86], [0.054, 4.224, 0.611], [3.653, 5.238, 2.211], [0.148, 4.85, 7.481], [5.218, 0.409, 6.823], [2.957, 3.321, 5.391], [2.065, 9.285, 7.653], [9.593, 7.652, 9.802], [4.232, 3.138, 8.375], [8.127, 1.985, 1.725], [9.048, 6.452, 2.213], [5.404, 3.336, 0.246], [2.573, 1.905, 0.708]]}}, "run_times": ["melt and quench on the learned potential PET-MAD-S 1.6 (with VASP's single points, to correct its pressure), 6 runs (100 to 103 atoms): 7,003 to 9,142 s each on 4 vCPUs (AMD EPYC).", "r²SCAN+rVV10 relaxation in VASP, 6 runs (100 to 103 atoms): 448 to 2,792 s each on 16 vCPUs (AMD EPYC, Intel Xeon).", "r²SCAN response to a field in VASP, 4 runs (100 to 103 atoms): 1,283 to 2,104 s each on 16 vCPUs (AMD EPYC, Intel Xeon).", "r²SCAN+rVV10 force constants in VASP, 4 runs (100 to 103 atoms): 754 to 2,644 s each on 16 vCPUs (AMD EPYC).", "r²SCAN+rVV10 elastic constants in VASP, with no result: 1,578 s on 16 vCPUs (Intel Xeon).", "HSE06 levels in VASP, 4 runs (100 to 103 atoms): 241 to 518 s each on 16 vCPUs (AMD EPYC, Intel Xeon).", "r²SCAN optical spectrum in VASP, 4 runs (100 to 103 atoms): 737 to 1,123 s each on 16 vCPUs (AMD EPYC, Intel Xeon).", "r²SCAN+rVV10 elastic constants in VASP, 5 runs (100 to 103 atoms): 830 to 1,688 s each on 16 vCPUs (AMD EPYC, Intel Xeon)."]}